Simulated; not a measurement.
{"conductor": "ZrN (rock salt)", "space_group": "Fm-3m (225)", "shape": "a free-standing (100) film", "atoms_in_the_bare_cut's_repeat": "Zr10N10", "nominal_thickness_nm_at_r²SCAN's_lattice": 2.29, "series": ["The (100) films of ZrN (rock salt)"], "about": "The ballistic conductance counts the channels that are open along the current, with the atoms at rest. It's the most that this perfect periodic structure could pass, with ideal contacts, and isn't a resistivity: a real line conducts far less once it's longer than a mean free path, and roughness can scatter its surface's states most.", "method": "Plane-wave PAW DFT in VASP, in r²SCAN, PBEsol, RPBE and PBEsol+SOC, at 450 eV, with the datasets N and Zr_sv, about 15 Å of vacuum and no dipole correction. The structure is r²SCAN's, and in PBEsol and RPBE it's scaled evenly to that method's own bulk volume, without being relaxed again. PBEsol+SOC adds spin–orbit coupling to PBEsol's converged potential, without further self-consistency. The self-consistent run, which gives the work function, has a Gaussian smearing of 0.06 eV, and k-points that span 60 Å or more. In its fixed potential we took the bands and their slopes at 105 k-points in r²SCAN. Our own script then continued each level linearly across its cell of that mesh, found the chemical potential at 300 K, and averaged the number of open channels over the electrons' energies. The bulk's values are calculated likewise, along the same direction. The nominal thickness is that of a layer that holds the conductor's atoms at the bulk's mean volume for an atom. The excess energy is at 0 K, over as much of the bulk crystal as its atoms make. 1 fΩ m² is 10⁻¹⁵ Ω m², and one quantum is 77.5 µS.", "structure_found_by": "It's a flat cut through the crystal. It keeps r²SCAN's bulk lattice along its plane, in the shortest repeat. PBEsol relaxed all its atoms, both as cut and from a shaken start with no symmetry. The shaken one ended no lower, to within 7 meV, so r²SCAN then relaxed the other. Longer repeats and other packings weren't searched, so it needn't be the lowest form, and a real film might reconstruct or break up. r²SCAN's relaxation has 0.1 eV of smearing, and k-points that span 40 Å or more. With those it also tried a start with parallel moments and one with mixed signs. No moment of 0.1 μB stayed that lowers the cell by 3 meV, so the final runs start with no spin.", "tests": "Our sums gave free electrons' exact conductance within 1% in one, two and three dimensions, but they can miscount at a node or a small gap, usually upwards, unless the mesh there is very fine. Several metals' bulk conductances are within about 1% of those that a second code, our DFT code, gave by another method, and CoSi's and CuAl2's within 3%. A finer mesh moved most tested bulks' by at most about 1%. In seven films, of Cu, Ru, Mo, NiAl, MoP, CoSi and NbAs, a cutoff of 600 eV, 5 Å more vacuum, denser k-points or a finer mesh for the bands moved r²SCAN's conductance by at most 1.1%, its excess energy by 0.4% and its work function by 0.03 eV (0.7%). ", "lab_check": "The conductance hasn't been checked against measurements. The work functions missed our check, on 24 clean faces of ten elements, in films of 1.5 nm or more, against Derry, Kern and Worth's recommended values (as arXiv:1902.07811 quotes them). On average r²SCAN's were 0.28 eV (5.9%) off, PBEsol's 0.20 eV (4.2%) and RPBE's 0.41 eV (8.7%), mostly too low, where our mark was 5%. Their changes between faces were 38 to 43% off, against a mark of 35%, though about 89% had the right sign.", "results": {"r²SCAN": {"ballistic_conductance_along": {"[011]": {"in_quanta_of_2e2_over_h_per_nm_of_width": 30.8, "per_area_of_the_cross_section_per_fOhm_m2": 1.04, "the_bulk's_per_fOhm_m2": 1.13, "over_the_bulk's": 0.923, "quanta_with_the_chemical_potential_shifted_by_eV": {"-0.2": 28.3, "-0.1": 29.5, "+0.1": 31.4, "+0.2": 31.6}, "conductivity_over_the_bulk's_if_all_states_had_one_lifetime": 0.833}, "[001]": {"in_quanta_of_2e2_over_h_per_nm_of_width": 28.7, "per_area_of_the_cross_section_per_fOhm_m2": 0.971, "the_bulk's_per_fOhm_m2": 1.05, "over_the_bulk's": 0.925, "quanta_with_the_chemical_potential_shifted_by_eV": {"-0.2": 26.9, "-0.1": 27.6, "+0.1": 29.3, "+0.2": 29.2}, "conductivity_over_the_bulk's_if_all_states_had_one_lifetime": 0.833}}, "density_of_states_at_the_chemical_potential_per_eV_and_atom_of_the_conductor": 0.327, "the_bulk's_density_of_states": 0.323, "work_function_eV": 2.12, "excess_energy_eV_per_atom": 0.102, "excess_energy_per_nominal_surface_J_m2": 1.55}, "PBEsol": {"lengths_scaled_by": 0.9931, "ballistic_conductance_along": {"[011]": {"in_quanta_of_2e2_over_h_per_nm_of_width": 31.3, "per_area_of_the_cross_section_per_fOhm_m2": 1.07, "the_bulk's_per_fOhm_m2": 1.14, "over_the_bulk's": 0.932, "quanta_with_the_chemical_potential_shifted_by_eV": {"-0.2": 28.8, "-0.1": 29.9, "+0.1": 31.8, "+0.2": 32.2}, "conductivity_over_the_bulk's_if_all_states_had_one_lifetime": 0.843}, "[001]": {"in_quanta_of_2e2_over_h_per_nm_of_width": 29.1, "per_area_of_the_cross_section_per_fOhm_m2": 0.991, "the_bulk's_per_fOhm_m2": 1.06, "over_the_bulk's": 0.937, "quanta_with_the_chemical_potential_shifted_by_eV": {"-0.2": 27.1, "-0.1": 27.8, "+0.1": 29.6, "+0.2": 29.6}, "conductivity_over_the_bulk's_if_all_states_had_one_lifetime": 0.843}}, "density_of_states_at_the_chemical_potential_per_eV_and_atom_of_the_conductor": 0.329, "the_bulk's_density_of_states": 0.324, "work_function_eV": 2.35, "excess_energy_eV_per_atom": 0.103, "excess_energy_per_nominal_surface_J_m2": 1.59}, "RPBE": {"lengths_scaled_by": 1.0071, "ballistic_conductance_along": {"[011]": {"in_quanta_of_2e2_over_h_per_nm_of_width": 30.8, "per_area_of_the_cross_section_per_fOhm_m2": 1.03, "the_bulk's_per_fOhm_m2": 1.11, "over_the_bulk's": 0.929, "quanta_with_the_chemical_potential_shifted_by_eV": {"-0.2": 28.3, "-0.1": 29.2, "+0.1": 31.2, "+0.2": 31.8}, "conductivity_over_the_bulk's_if_all_states_had_one_lifetime": 0.839}, "[001]": {"in_quanta_of_2e2_over_h_per_nm_of_width": 28.5, "per_area_of_the_cross_section_per_fOhm_m2": 0.958, "the_bulk's_per_fOhm_m2": 1.03, "over_the_bulk's": 0.93, "quanta_with_the_chemical_potential_shifted_by_eV": {"-0.2": 26.7, "-0.1": 27.2, "+0.1": 29.0, "+0.2": 29.1}, "conductivity_over_the_bulk's_if_all_states_had_one_lifetime": 0.839}}, "density_of_states_at_the_chemical_potential_per_eV_and_atom_of_the_conductor": 0.351, "the_bulk's_density_of_states": 0.344, "work_function_eV": 2.13, "excess_energy_eV_per_atom": 0.078, "excess_energy_per_nominal_surface_J_m2": 1.17}, "PBEsol+SOC": {"lengths_scaled_by": 0.9931, "ballistic_conductance_along": {"[011]": {"in_quanta_of_2e2_over_h_per_nm_of_width": 31.1, "per_area_of_the_cross_section_per_fOhm_m2": 1.06, "the_bulk's_per_fOhm_m2": 1.14, "over_the_bulk's": 0.93, "quanta_with_the_chemical_potential_shifted_by_eV": {"-0.2": 28.5, "-0.1": 29.6, "+0.1": 31.4, "+0.2": 32.1}, "conductivity_over_the_bulk's_if_all_states_had_one_lifetime": 0.839}, "[001]": {"in_quanta_of_2e2_over_h_per_nm_of_width": 28.8, "per_area_of_the_cross_section_per_fOhm_m2": 0.982, "the_bulk's_per_fOhm_m2": 1.05, "over_the_bulk's": 0.933, "quanta_with_the_chemical_potential_shifted_by_eV": {"-0.2": 26.7, "-0.1": 27.4, "+0.1": 29.1, "+0.2": 29.4}, "conductivity_over_the_bulk's_if_all_states_had_one_lifetime": 0.839}}, "density_of_states_at_the_chemical_potential_per_eV_and_atom_of_the_conductor": 0.332, "the_bulk's_density_of_states": 0.324}}, "agreement_on_the_conductance_per_area": {"[011]": {"range_across_methods_as_percent_of_their_mean": 3, "it_is": "below the bulk's in every method"}, "[001]": {"range_across_methods_as_percent_of_their_mean": 3, "it_is": "below the bulk's in every method"}}, "inside_the_film": {"about": "In r²SCAN. The shares of the conductance along [011] weigh each state by its projections on the atoms' spheres, which favour d orbitals.", "layers": 10, "spacings_of_the_top_layers_in_the_bulk_and_here_A": [[2.291, 2.263], [2.291, 2.296], [2.291, 2.291]], "percent_of_the_conductance_by_layer_from_the_top": [["ZrN", 9.3], ["ZrN", 11.0], ["ZrN", 9.7], ["ZrN", 10.2], ["ZrN", 9.8], ["ZrN", 9.8], ["ZrN", 10.2], ["ZrN", 9.7], ["ZrN", 11.0], ["ZrN", 9.3]]}, "structure_in_r²SCAN": {"repeat_A": [[3.2402, 0.0, 0.0], [0.0, 3.2402, 0.0]], "currents'_directions": {"[011]": [1.0, 0.0, 0.0], "[001]": [0.707, 0.707, 0.0]}, "atoms_A": [["N", 0.0, 0.0, 7.419], ["Zr", 1.62, 1.62, 7.589], ["N", 1.62, 1.62, 9.754], ["Zr", 0.0, 0.0, 9.781], ["N", 0.0, 0.0, 12.081], ["Zr", 1.62, 1.62, 12.046], ["N", 1.62, 1.62, 14.338], ["Zr", 0.0, 0.0, 14.37], ["N", 0.0, 0.0, 16.666], ["Zr", 1.62, 1.62, 16.642], ["N", 1.62, 1.62, 18.934], ["Zr", 0.0, 0.0, 18.958], ["N", 0.0, 0.0, 21.262], ["Zr", 1.62, 1.62, 21.23], ["N", 1.62, 1.62, 23.519], ["Zr", 0.0, 0.0, 23.554], ["N", 0.0, 0.0, 25.846], ["Zr", 1.62, 1.62, 25.819], ["N", 1.62, 1.62, 28.181], ["Zr", 0.0, 0.0, 28.011]]}, "run_times": ["r²SCAN relaxation of a bulk crystal, in VASP, 2 runs (2 atoms): 19 to 39 s each on 16 vCPUs (AMD EPYC, Intel Xeon).", "r²SCAN bands of a bulk crystal, in VASP (2 atoms): 324 s on 16 vCPUs (Intel Xeon).", "PBEsol relaxation of a bulk crystal, in VASP, 2 runs (2 atoms): 15 to 22 s each on 16 vCPUs (AMD EPYC).", "PBEsol bands of a bulk crystal, in VASP (2 atoms): 155 s on 16 vCPUs (AMD EPYC).", "RPBE relaxation of a bulk crystal, in VASP, 2 runs (2 atoms): 8 to 14 s each on 16 vCPUs (AMD EPYC, Intel Xeon).", "RPBE bands of a bulk crystal, in VASP (2 atoms): 183 s on 16 vCPUs (Intel Xeon).", "PBEsol bands with spin–orbit coupling of a bulk crystal, in VASP (2 atoms): 1,030 s on 16 vCPUs (AMD EPYC).", "PBEsol relaxation of a film, in VASP, 2 runs (20 atoms): 524 to 2,907 s each on 16 vCPUs (AMD EPYC, Intel Xeon).", "r²SCAN relaxation of a film, in VASP (20 atoms): 1,747 s on 16 vCPUs (AMD EPYC).", "r²SCAN single point of a film, in VASP, 2 runs (20 atoms): 1,200 to 2,788 s each on 16 vCPUs (AMD EPYC).", "r²SCAN bands of a film, in VASP (20 atoms): 1,238 s on 16 vCPUs (AMD EPYC).", "r²SCAN single point of a bulk crystal, in VASP (2 atoms): 85 s on 16 vCPUs (AMD EPYC).", "PBEsol bands of a film, in VASP (20 atoms): 891 s on 16 vCPUs (AMD EPYC).", "PBEsol single point of a bulk crystal, in VASP (2 atoms): 40 s on 16 vCPUs (AMD EPYC).", "RPBE bands of a film, in VASP (20 atoms): 1,385 s on 16 vCPUs (AMD EPYC).", "RPBE single point of a bulk crystal, in VASP (2 atoms): 40 s on 16 vCPUs (AMD EPYC).", "PBEsol bands with spin–orbit coupling of a film, in VASP (20 atoms): 3,998 s on 16 vCPUs (AMD EPYC)."]}